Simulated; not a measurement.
{"formula": "CoSe2", "space_group": "Pa-3", "property": "sound speeds, the Debye temperature, and rough estimates of the thermal conductivity", "method": {"name": "Christoffel's equation for sound, starting from the crystal as relaxed in vdW-DF-cx", "program": "VASP 6.6.1", "run_in": "vdW-DF-cx", "by_quantity": ["Debye temperature, longitudinal speed of sound, transverse speed of sound: vdW-DF-cx, from the elastic constants"], "in_general": "The elastic constants, from strained cells in the ground state's own method, give the speeds and the Debye temperature. Cahill's model gives the conductivity of a glass, and Slack's formula a rough one for the crystal, with no scattering calculated and the anharmonicity guessed from Poisson's ratio. In our test on 51 measured crystals, with r²SCAN's elastic constants, Slack's was typically off by a factor of 2.6, either way. The ground state's own program gives the stresses. Our own scripts fit the elastic constants to them, and apply the published formulas."}, "caution": "Some of these results are doubtful; see the notes after them.", "values": {"longitudinal_sound_speed_of_a_polycrystal_in_km/s": 5.32, "shear_sound_speed_of_a_polycrystal_in_km/s": 3.17, "Debye_mean_of_the_sound_speeds_in_km/s": 3.49, "highest_sound_speed_in_any_direction_in_km/s": 5.65, "lowest_sound_speed_in_any_direction_in_km/s": 2.92, "acoustic_impedance_of_a_polycrystal_in_MRayl": 40.0, "Debye_temperature_from_the_elastic_constants_in_K": 413, "least_lattice_thermal_conductivity_at_300_K_by_Cahill's_model_in_W/(m_K)": 0.91, "lattice_thermal_conductivity_at_300_K_by_Slack's_formula_in_W/(m_K)": null}, "structure": {"cell": {"a": 5.766}, "sites": [["Co", "4a", 0, 0, 0], ["Se", "8c", 0.3712, 0.3712, 0.3712]], "relaxed_in": "vdW-DF-cx", "starting_structure": "a measured one from the Crystallography Open Database"}, "notes_on_the_results": {"notes": ["Sound, from the elastic constants by VASP's vdW-DF-cx: in a polycrystal 5.32 km/s lengthwise and 3.17 in shear, from a bulk modulus of 112 GPa, a shear modulus of 75.3 GPa and a density of 7.52 g/cm³. Its acoustic impedance is 40.0 MRayl.", "The three waves' speeds in km/s are 5.65, 2.92 and 2.92 along a. Over all directions they range from 2.92 to 5.65.", "Debye temperature: 413 K, from a mean speed of 3.49 km/s, which is over the single crystal's directions and weights the slowest waves most.", "Cahill's model gives 0.91 W/(m K) at 300 K for the conductivity that its lattice would have as a glass, which is roughly the least that it could have.", "In vdW-DF-cx it is a metal, whose electrons carry and scatter heat, so Slack's estimate is left out.", "The constants are rough, as the moments change abruptly under strain."], "on_the_method": {"caveats": ["The constants are rough, as the moments change abruptly under strain."]}}, "run_times": {"this_calculation": ["The learned potential PET-OMat, finite-difference Hessian to precondition DFT's relaxation, 2 runs (12 atoms): 16 to 19 s each on 4 vCPUs (AMD EPYC).", "VASP, vdW-DF-cx relaxation in a fixed cell for the elastic constants, 2 runs (12 atoms, 10×10×10 k-mesh, spin-polarised, 3 steps): 52 to 65 min each on 16 vCPUs (AMD EPYC).", "Together these used 31 vCPU-hours."]}}